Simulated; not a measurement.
{"formula": "C9H12Cl2N4", "space_group": "P-1", "property": "Bader charges", "method": {"name": "r²SCAN+rVV10, with Bader's analysis of the density", "program": "our DFT code", "known_error": "In our tests on over 100 crystals, our DFT code's and VASP's mean charges of an element differed by 0.01 e in the median, and by about 0.3 e at most, in perchlorates, where our DFT code's match a calculation with all the electrons."}, "notes": ["Sites are numbered by element in the order of the structure's list, and are given only where an element's atoms differ by 0.05 e or more.", "A Bader charge is not an oxidation state: in a salt it's usually smaller, and in an alloy it also counts how the atoms share the space.", "Our own script averages the atoms' charges, and gives any maximum of the density on a bond between two like atoms of a non-metal or metalloid to those atoms.", "The remaining notes are on the crystal's structure and ground state.", "In a crystal of molecules, the gap in r²SCAN+rVV10 was typically 35 to 45% narrower than by G₀W₀ in our tests."], "values": {"mean_charges_e": {"C": 0.45, "H": 0.18, "N": -1.29, "Cl": -0.5}, "charges_of_unlike_sites_e": {"C1": -0.04, "C2": 0.02, "C3": 1.78, "C4": 0.35, "C5": 0.0, "C6": 0.35, "C7": 0.7, "C8": 0.33, "C9": 0.55, "H1": 0.08, "H2": 0.09, "H3": 0.49, "H4": 0.09, "H5": 0.04, "H6": 0.49, "H7": 0.07, "H8": 0.09, "H9": 0.5, "H10": 0.07, "H11": 0.04, "H12": 0.06, "N1": -1.24, "N2": -1.27, "N3": -1.36, "N4": -1.29, "Cl1": -0.23, "Cl2": -0.76}, "mean_basin_volumes_Å3": {"C": 8.8, "H": 5.4, "N": 14.6, "Cl": 30.8}}, "structure": {"cell": {"a": 6.445, "b": 7.134, "c": 11.997, "alpha": 86.21, "beta": 78.02, "gamma": 79.91}, "sites": [["C", "2i", 0.0094, 0.2057, 0.3741], ["C", "2i", 0.0195, 0.7388, 0.5144], ["C", "2i", 0.0509, 0.8421, 0.1129], ["C", "2i", 0.1483, 0.861, 0.793], ["C", "2i", 0.1682, 0.8183, 0.6696], ["C", "2i", 0.1826, 0.3694, 0.8279], ["C", "2i", 0.2294, 0.7098, 0.4517], ["C", "2i", 0.2915, 0.1705, 0.7877], ["C", "2i", 0.368, 0.7921, 0.5964], ["H", "2i", 0.0162, 0.798, 0.8448], ["H", "2i", 0.1132, 0.2858, 0.5222], ["H", "2i", 0.1381, 0.5607, 0.0746], ["H", "2i", 0.1675, 0.1884, 0.3189], ["H", "2i", 0.1372, 0.4606, 0.7569], ["H", "2i", 0.2563, 0.038, 0.0829], ["H", "2i", 0.2832, 0.4372, 0.87], ["H", "2i", 0.2968, 0.7964, 0.8211], ["H", "2i", 0.3513, 0.8217, 0.0141], ["H", "2i", 0.3633, 0.1695, 0.697], ["H", "2i", 0.4142, 0.1066, 0.8361], ["H", "2i", 0.5105, 0.8102, 0.6268], ["N", "2i", 0.011, 0.6703, 0.0917], ["N", "2i", 0.112, 0.0637, 0.813], ["N", "2i", 0.228, 0.9081, 0.064], ["N", "2i", 0.3999, 0.7388, 0.4885], ["Cl", "2i", 0.2769, 0.6181, 0.316], ["Cl", "2i", 0.366, 0.3054, 0.1027]], "relaxed_in": "r²SCAN+rVV10", "starting_structure": "a measured one from the Crystallography Open Database"}, "ground_state": {"method": "r²SCAN+rVV10", "program": "our DFT code", "energy_above_hull_meV_per_atom": 218, "magnetic_order": "none"}, "notes_on_the_results": {"notes": ["The remaining notes are on the crystal's structure and ground state.", "Its volume ends 6% smaller than in the measured structure from which it began. The calculation leaves out thermal and zero-point expansion."]}, "run_times": {"this_property": ["Our DFT code, r²SCAN+rVV10 single point with Bader charges (54 atoms, 90 k-points): 25 s on 16 vCPUs (AMD EPYC)."]}}